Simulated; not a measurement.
{"formula": "V2Fe4GeSi", "space_group": "P4/mmm", "property": "magnetic moments under pressure", "method": {"name": "r²SCAN, from cells of slightly less and more volume with the shape and atoms relaxed, at 0 K", "program": "dft", "known_error": "In our tests of r²SCAN on three strongly magnetic metals, the net moment's fall with pressure was within 12% of the measured one in two of them, but three times too small in YFe₂, and in 29 crystals whose d ln m/d ln V was 1 or more, another meta-GGA found no magnetic order in half, and typically differed by a factor of two in the rest."}, "notes": ["The remaining notes are on the crystal's structure and ground state.", "r²SCAN puts the magnetic metals Cr, Fe and Co too low in energy beside many of their compounds, so one that has been made can seem unstable, most of all where that element is among its competing phases.", "r²SCAN can give a metal moments that are too large, or that the real one lacks, and can choose the wrong order."], "caution": "The crystal's structure or ground state is in some doubt; see the notes after the results.", "values": {"log_moment_slope_with_log_volume": 2.71, "hydrostatic_bulk_modulus_GPa": 193}, "structure": {"cell": {"a": 3.997, "c": 5.763}, "sites": [["V", "1a", 0, 0, 0], ["V", "1d", 0.5, 0.5, 0.5], ["Fe", "4i", 0, 0.5, 0.2452], ["Ge", "1b", 0, 0, 0.5], ["Si", "1c", 0.5, 0.5, 0]], "relaxed_in": "r²SCAN", "starting_structure": "a calculated one from the Open Quantum Materials Database"}, "ground_state": {"method": "r²SCAN", "program": "dft", "energy_above_hull_meV_per_atom": 36, "magnetic_order": "antiferromagnetic"}, "notes_on_the_results": {"notes": ["With 2% less and more volume (steps of 0.02 in ln V), and the shape and atoms relaxed, in the same magnetic order, the pressure changes by +4.06 and −3.66 GPa, which is a bulk modulus of 193 GPa. Each 1% of volume changes a by 0.34% and c by 0.32%.", "The integral of the spin density's size, which is 0.93 μB per atom, changes by −5.44% when squeezed and by +5.40% when stretched, so d ln m/d ln V is 2.71.", "The remaining notes are on the crystal's structure and ground state.", "In its magnetic order, a distortion strains the crystal by up to 1.9%, which is averaged out in the structure that is given."]}, "run_times": {"this_property": ["r²SCAN relaxation in a fixed cell, 6 runs (16 atoms, 490 k-points, spin-polarised): from 31 s (1 step) to 82 s (3 steps) on 16 vCPUs, summing to 5.0 min."]}}